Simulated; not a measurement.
{"formula": "Ga2SbP", "space_group": "I-42d", "property": "electronic permittivity and Born charges", "method": {"name": "HSE06 perturbation theory, with the ions held, on the structure from r²SCAN", "program": "dft", "known_error": "In our tests of HSE06 on 19 crystals without moments, the electronic permittivity was typically 2% from the measured one, and at worst 35% too low."}, "notes": ["The indices and the reflectance, at normal incidence, hold well below the gap and above the vibrations, and the polarisability is by Clausius and Mossotti's relation. A single permittivity is a mean over directions, and the single index and the reflectance follow from the mean electronic permittivity. The principal indices are listed lowest first, and the birefringence is their spread.", "Tensors have x along a and y in the plane of a and b, and a Born tensor is that of the atom at its site's listed position, with a row for each direction of the field.", "The structure's stability wasn't tested in HSE06.", "The values leave out spin–orbit coupling.", "The remaining notes are on the crystal's structure and ground state.", "The gap in r²SCAN is typically 20 to 30% too narrow, by our tests.", "With spin–orbit coupling a gap in r²SCAN is usually too narrow, so it needn't be nearer the real one than the gap without."], "caution": "Some of these results are doubtful; see the notes after them.", "structure": {"cell": {"a": 5.795, "c": 11.494}, "sites": [["Ga", "8d", 0.2872, 0.25, 0.125], ["Sb", "4a", 0, 0, 0], ["P", "4b", 0, 0, 0.5]], "relaxed_in": "r²SCAN", "starting_structure": "a calculated one from the Alexandria database"}, "values": {"electronic_permittivity": 11.4, "refractive_index": 3.38, "principal_refractive_indices": [3.38, 3.38, 3.38], "birefringence": 0.001, "reflectance_below_the_gap": 0.295, "electronic_polarisability_Å3_per_formula_unit": 17.9, "electronic_permittivity_tensor": [[11.4, 0, 0], [0, 11.4, 0], [0, 0, 11.4]], "born_charges_e": [{"site": "Ga", "mean": 2.04, "tensor": [[2.07, 0, 0], [0, 2.06, -0.09], [0, 0.01, 1.98]]}, {"site": "Sb", "mean": -1.45, "tensor": [[-1.57, -0.1, 0], [0.1, -1.57, 0], [0, 0, -1.2]]}, {"site": "P", "mean": -2.63, "tensor": [[-2.56, 0.02, 0], [-0.02, -2.56, 0], [0, 0, -2.76]]}]}, "ground_state": {"method": "r²SCAN", "program": "dft", "energy_above_hull_meV_per_atom": 37, "magnetic_order": "none"}, "notes_on_the_results": {"notes": ["Where the gap without exact exchange is narrow or closed, as it is here, HSE06's electronic permittivity can be far off."]}, "run_times": {"this_property": ["HSE06 single point (8 atoms, 75 k-points): 15 s on 16 vCPUs (AMD EPYC).", "HSE06 DFPT permittivity and Born charges with their ground state (8 atoms, 75 k-points, 1,440-point non-uniform k-mesh for the field's response in a reduced basis, 2×2×2 k-mesh for the exact exchange in that response): 72 min on 32 vCPUs (Intel Xeon).", "Together these used 38 vCPU-hours."]}}